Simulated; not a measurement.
{"formula": "La3PdSi3", "space_group": "Imm2", "property": "magnetic moments under pressure", "method": {"name": "r²SCAN, from cells of slightly less and more volume with the shape and atoms relaxed, at 0 K", "program": "dft", "known_error": "In our tests of r²SCAN on three strongly magnetic metals, the net moment's fall with pressure was within 12% of the measured one in two of them, but three times too small in YFe₂, and in 29 crystals whose d ln m/d ln V was 1 or more, another meta-GGA found no magnetic order in half, and typically differed by a factor of two in the rest."}, "caution": "The crystal's structure or ground state is in some doubt; see the notes after the results.", "values": {"log_moment_slope_with_log_volume": 1.91, "hydrostatic_bulk_modulus_GPa": 72.9}, "structure": {"cell": {"a": 4.15, "b": 4.41, "c": 18.755}, "sites": [["La", "2a", 0, 0, 0], ["La", "2a", 0, 0, 0.3685], ["La", "2b", 0, 0.5, 0.6837], ["Pd", "2b", 0, 0.5, 0.2483], ["Si", "2a", 0, 0, 0.5466], ["Si", "2a", 0, 0, 0.8225], ["Si", "2b", 0, 0.5, 0.1209]], "relaxed_in": "r²SCAN", "starting_structure": "a calculated one from the Alexandria database"}, "ground_state": {"method": "r²SCAN", "program": "dft", "energy_above_hull_meV_per_atom": 32, "magnetic_order": "ferromagnetic", "kind_of_order_is_decided_in_this_method": false}, "notes_on_the_results": {"notes": ["With 2% less and more volume (steps of 0.02 in ln V), and the shape and atoms relaxed, in the same magnetic order, the pressure changes by +1.52 and −1.40 GPa, which is a bulk modulus of 72.9 GPa. Each 1% of volume changes a by 0.33%, b by 0.36% and c by 0.31%.", "The integral of the spin density's size, which is 0.10 μB per atom, changes by −3.38% when squeezed and by +4.26% when stretched, so d ln m/d ln V is 1.91. The net moment changes by −0.020 and +0.025 μB per formula unit.", "The remaining notes are on the crystal's structure and ground state.", "The magnetic order is undecided, since a rougher run with opposed spins, which are slight within the atomic spheres, ended near or below parallel spins and wasn't followed up. DFT often gives a metal weak moments that the real one lacks, so this one's may not be real."]}, "run_times": {"this_property": ["r²SCAN relaxation in a fixed cell, 6 runs (7 atoms, 512 k-points, spin-polarised): from 32 s (3 steps) to 71 s (4 steps) on 16 vCPUs, summing to 4.7 min."]}}